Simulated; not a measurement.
{"formula": "ZnInGaSe3S", "space_group": "P1", "property": "effective masses", "method": {"name": "r²SCAN+rVV10 without spin–orbit coupling or phonons, as the bare bands' conductivity masses, averaged over each edge's carriers at 300 K", "program": "The DFT code and BoltzTraP2 26.3.1", "known_error": "In our tests against HSE06 with spin–orbit coupling, r²SCAN's mean masses were 8% off for the electrons of 12 semiconductors and 13% off for the holes of nine, which were mostly too light."}, "notes": ["A carrier's mass is the harmonic mean over directions.", "The distance to the next band is the least at one k-point, among the states within 0.1 eV of the edge.", "Spin–orbit coupling on its heavy atoms can change the masses markedly.", "The remaining notes are on the crystal's structure and ground state.", "The gap in r²SCAN+rVV10 is typically 20 to 30% too narrow, by our tests."], "structure": {"cell": {"a": 5.647, "b": 5.648, "c": 6.715, "alpha": 65.14, "beta": 65.15, "gamma": 89.31}, "sites": [["Zn", "1a", 0, 0, 0], ["In", "1a", 0.5076, 0.4884, 0.004], ["Ga", "1a", 0.7571, 0.2443, 0.5103], ["Se", "1a", 0.1151, 0.0817, 0.2824], ["Se", "1a", 0.3762, 0.8862, 0.725], ["Se", "1a", 0.6166, 0.6255, 0.2828], ["S", "1a", 0.8935, 0.3619, 0.739]], "relaxed_in": "r²SCAN+rVV10", "starting_structure": "a calculated one from the Open Quantum Materials Database"}, "values": {"electron_mass_mₑ": 0.19, "electron_masses_by_direction_mₑ": {"at 10° from the normal to the ab plane": 0.25, "across that direction": 0.17}, "electron_density_of_states_mass_mₑ": 0.18, "effective_density_of_conduction_states_at_300_K_per_cm3": 2e+18, "conduction_bottom_at": "Γ", "distance_to_the_next_conduction_band_eV": 1.34, "hole_mass_mₑ": 0.88, "hole_masses_by_direction_mₑ": {"at 16° from [1−1−1]": 0.56, "at 15° from [1−11]": 0.86, "at 17° from [11−1]": 2.2}, "hole_density_of_states_mass_mₑ": 1.8, "effective_density_of_valence_states_at_300_K_per_cm3": 6.1e+19, "valence_top_at": "Γ", "distance_to_the_next_valence_band_eV": 0.0}, "ground_state": {"method": "r²SCAN+rVV10", "program": "dft", "energy_above_hull_meV_per_atom": 12, "magnetic_order": "none"}, "run_times": {"this_property": ["r²SCAN+rVV10 single point with band energies, 5 runs (7 atoms, 4×4×4 k-mesh): from 12 s (bands at 170 k-points) to 19 s (bands at 290 k-points) on 16 vCPUs (AMD EPYC), summing to 77 s.", "BoltzTraP2, band interpolation and Boltzmann transport (7 atoms, 4 bands, 705 irreducible k-points): 13 s on 4 vCPUs (Intel Xeon).", "Together these used 21 vCPU-minutes."]}}